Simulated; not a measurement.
{"formula": "La8Rh2Ir3", "space_group": "C2/m", "property": "orbital make-up of the electronic states", "method": {"name": "r²SCAN, with Löwdin's projections of the states", "program": "our DFT code", "known_error": "In our tests on 61 crystals, our DFT code and VASP agreed within 0.05 eV on a centre and 1 point on a share nine times in ten, but another choice of orbitals often changes a share by 10 to 60% of itself, and typically moves a centre by 0.1 eV, or by 0.3 for an early metal's d and 0.7 for a metal's p."}, "notes": ["Our DFT code projects the states on free atoms' orbitals, made orthogonal by Löwdin's method, and our own script averages over energy, so counts and shares are approximate.", "A shell's centre is the mean energy of the middle 80% of its filled states, over all its element's atoms, and its marks are the means around their 10% and 90% points. Its count includes its share of the bonds, so a formally empty shell has one too.", "Energies are from the Fermi level, and states are counted down to −12 eV, or −17 for La 5d. A shell may have gaps between its marks, so its centre is a mean and needn't be a level. Weight in a distant band can pull a mark far out, and the centre too.", "Densities of states are of both spins, and are converged to about 5%, except beside narrow peaks and in dips. Those at the Fermi level are averaged over about 0.1 eV, so beside a steep edge they take in its tail.", "The rest of the states lies in shells that aren't named, such as most elements' outer s, or in no orbital, as between the atoms. Most metals' empty p shells aren't projected on, so their neighbours' counts and shares take in part of that weight.", "The d shell of La is wide enough to take in part of the neighbours' states, so its weight in the filled states and at the Fermi level can be too high.", "The f shell of La is empty in the free atom, so its count is mixed in from other states, and its weight in the filled states and at the Fermi level depends much on the projection.", "These states are calculated without spin–orbit coupling, which would split Ir 5d."], "values": {"filled_shells": {"La 5d": {"electrons_per_atom": 2.0, "centre_eV": -2.25, "lower_mark_eV": -3.6, "upper_mark_eV": -0.4}, "La 4f": {"electrons_per_atom": 0.2, "centre_eV": -2.27, "lower_mark_eV": -3.3, "upper_mark_eV": -0.4}, "Rh 4d": {"electrons_per_atom": 8.4, "centre_eV": -2.53, "lower_mark_eV": -3.3, "upper_mark_eV": -2.0}, "Ir 5d": {"electrons_per_atom": 8.0, "centre_eV": -2.79, "lower_mark_eV": -3.5, "upper_mark_eV": -2.1}}, "states_at_the_fermi_level_per_eV_per_atom": 0.61, "mean_states_per_eV_per_atom_in_ranges_from_the_fermi_level": {"−1.5 to 0 eV": 0.51, "−0.3 to 0 eV": 0.65, "0 to 0.3 eV": 0.79, "0 to 1.5 eV": 1.26}, "shares_at_the_fermi_level_percent": {"La 5d": 63, "La 4f": 6, "Ir 5d": 4, "Rh 4d": 4, "the rest": 22}, "states_at_the_fermi_level_per_eV_per_atom_of_its_element": {"La 5d": 0.63, "La 4f": 0.064, "Rh 4d": 0.15, "Ir 5d": 0.11}}, "structure": {"cell": {"a": 13.266, "b": 8.502, "c": 7.135, "beta": 90.18}, "sites": [["La", "4i", 0.1136, 0, 0.6694], ["La", "4i", 0.3839, 0, 0.3323], ["La", "8j", 0.1278, 0.2457, 0.1638], ["Rh", "4i", 0.2522, 0, 0.0091], ["Ir", "2a", 0, 0, 0], ["Ir", "4h", 0, 0.2584, 0.5]], "relaxed_in": "r²SCAN", "starting_structure": "a calculated one from the Alexandria database"}, "ground_state": {"method": "r²SCAN", "program": "our DFT code", "energy_above_hull_meV_per_atom": 31, "magnetic_order": "none"}, "notes_on_the_results": {"notes": ["Within 1.5 eV of the Fermi level the density of states, per eV and atom and averaged over about 0.1 eV, is highest (1.75) at +1.30 eV. Within 1.5 eV of the Fermi level it is lowest (0.27) at −0.50 eV."]}, "run_times": {"this_property": ["Our DFT code, r²SCAN single point with density of states (13 atoms, 5×5×5 k-mesh, 9×9×9 k-mesh for the density of states): 78 s on 16 vCPUs (AMD EPYC)."]}}